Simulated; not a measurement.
{"formula": "CdCl2·2H2O", "space_group": "C2/m", "property": "band gap", "method": {"name": "HSE06, without phonons or spin–orbit coupling, but for the values that name the coupling", "program": "dft", "known_error": "In our tests on crystals other than halides to which it gave 4 to 6 eV, HSE06 missed 14 measured band gaps by 0.4 eV on average, nearly always too narrow, and 28 edges of absorption by as much, either way."}, "notes": ["Coordinates of k are in the reciprocal axes of the conventional cell."], "structure": {"cell": {"a": 7.264, "b": 9.011, "c": 3.762, "beta": 97.33}, "sites": [["Cd", "2a", 0, 0, 0], ["O", "4g", 0, 0.2523, 0], ["H", "8j", 0.0805, 0.3165, 0.159], ["Cl", "4i", 0.2526, 0, 0.5566]], "relaxed_in": "r²SCAN+rVV10", "starting_structure": "a calculated one from the Open Quantum Materials Database"}, "values": {"band_gap_eV": 5.23, "gap_type": "indirect", "valence_top_at": "zone-boundary point k = (0, 0, 0.5)", "conduction_bottom_at": "Γ", "least_direct_gap_eV": 5.27, "least_direct_gap_at": "Γ", "band_gap_with_spin_orbit_eV": 5.22}, "ground_state": {"method": "r²SCAN+rVV10", "program": "dft", "energy_above_hull_meV_per_atom": 8, "band_gap_eV": 4.37, "magnetic_order": "none"}, "notes_on_the_results": {"notes": ["The gap with spin–orbit coupling is HSE06's, less the 0.01 eV that the coupling takes from the gap in r²SCAN on this structure."]}, "run_times": {"this_property": ["HSE06 single point with band energies (9 atoms, 45 k-points, bands at 6 k-points): 14 s on 16 vCPUs (Intel Xeon).", "r²SCAN single point, 2 runs (9 atoms): 7 s (80 k-points) and 23 s (336 k-points) on 4 vCPUs (Intel Xeon).", "r²SCAN single point with band energies, 2 runs (9 atoms, 80 k-points): 11 s (bands at 10 k-points) and 18 s (bands at 159 k-points) on 4 vCPUs (Intel Xeon).", "r²SCAN+SOC single point with band energies (9 atoms, 80 k-points, with a search for the band edges over many further k-points): 7 s on 16 vCPUs (Intel Xeon).", "Together these used 9.5 vCPU-minutes.", "Of these, the runs added for a study of the band edges with spin–orbit coupling (methods run: r²SCAN, r²SCAN+SOC) used 5.8 vCPU-minutes.", "A calculation may also rest on runs that weren't added for it."]}}